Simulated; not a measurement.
{"formula": "Ag2AuAsTe4", "space_group": "P2/m", "property": "optical response and colour of a metal", "method": {"name": "r²SCAN+rVV10", "program": "dft", "known_error": "In our tests on 21 metals, its reflectance near 633 nm missed the measured one by 4 percentage points in the median, but by 19 to 28 in copper, TiN and AuAl₂, and in an earlier test by 38 in VN."}, "notes": ["The spectrum is that of independent particles, without local fields or spin–orbit coupling. The free electrons' damping isn't calculated, but taken as 0.1 eV. The transitions between bands are smeared by 0.1 eV, and their lifetimes, which would smooth peaks and dips, are left out.", "A reflectance is a flat surface's at normal incidence, and the colour is that of its mirror reflection in daylight. They and ε are means over polarisations. The film is free-standing and has that mean ε, and the sunlight is AM1.5G. The sphere is far smaller than the wavelength, and a value for a range is a mean over photon energy.", "r²SCAN+rVV10 puts the filled d bands of Ag too high, so any transitions from them begin too low, in a true metal by some tenths of an eV.", "The lowest plasmon is taken as the first energy at which ε₁ rises through zero with an ε₂ under 2, or under 5 if that zero is sharp. The strongest peak of energy loss can lie far higher. Over 8 eV ε₁ often grazes zero, so the plasmon can be many eV wide, and another zero could have counted. Its energy hasn't been tested against measurement."], "values": {"unscreened_plasma_energy_of_free_electrons_eV": 2.92, "least_unscreened_plasma_energy_over_polarisations_eV": 2.14, "polarisation_of_plasmon_and_onset": "in the direction in which the crystal conducts best", "lowest_plasmon_eV": 16.07, "interband_onset_eV": null, "reflectance_percent": {"450 nm": 69, "550 nm": 69, "633 nm": 68, "650 nm": 67}, "permittivity_at_633_nm": {"ε1": -8.6, "ε2": 38}, "interband_ε2": {"0.5 eV": 24, "0.75 eV": 43, "1 eV": 45, "1.25 eV": 52, "1.5 eV": 48, "2 eV": 37, "3 eV": 11, "5 eV": 4.6}, "plasmonic_quality_−ε1/ε2_at_633_nm": 0.23, "colour_CIELAB": {"L*": 86, "a*": -1, "b*": 0, "C*": 1}, "sunlight_absorbed_by_an_opaque_piece_percent": 34, "daylight_through_a_10_nm_film_percent": 13, "width_of_hyperbolic_range_eV": 0.0, "absorption_of_a_small_sphere_in_water_um2_per_um3": {"400 to 700 nm": 12, "700 to 1350 nm": 2.6}, "mean_interband_ε2_from_800_to_2500_nm": 45}, "structure": {"cell": {"a": 7.258, "b": 4.078, "c": 7.296, "beta": 110.95}, "sites": [["Ag", "1a", 0, 0, 0], ["Ag", "1e", 0.5, 0.5, 0], ["Au", "1f", 0, 0.5, 0.5], ["As", "1g", 0.5, 0, 0.5], ["Te", "2m", 0.2247, 0, 0.7138], ["Te", "2n", 0.2761, 0.5, 0.227]], "relaxed_in": "r²SCAN+rVV10", "starting_structure": "a calculated one from the Alexandria database"}, "ground_state": {"method": "r²SCAN+rVV10", "program": "dft", "energy_above_hull_meV_per_atom": 39, "magnetic_order": "none"}, "notes_on_the_results": {"notes": ["The free electrons' plasma energy is 2.92 eV (3.4 along b, 3.0 at 43° from a and 2.1 at 22° from c). The plasmon is given for light polarised in the direction in which the crystal conducts best. That polarisation's ε₁ first rises through zero at 0.38 eV, but with an ε₂ of 27 that is too damped to count as a plasmon. The lowest zero that is sharp, or has little loss, is the plasmon at 16.07 eV.", "Up to 8 eV, the mean ε₂ of the transitions between bands has a local peak of 53 at 1.3 eV. For light polarised in the direction in which the crystal conducts best, the ε₂ of the transitions between bands is already over 1 at 0.3 eV, the lowest energy that is looked at, so no onset is given. A clear window, in which it stays under 1 just above the plasmon, is looked for only where the plasmon lies under 5 eV.", "At 633 nm, depending on the polarisation, the reflectance runs from 63 to 72%, a contrast of 9 points.", "The absorption of a small sphere of it in water has no strong, clear peak between 0.5 and 5 eV, but rises to 117 μm² per μm³ by 5 eV. The sphere's plasmon needs ε₁ near −3.5 and a small ε₂.", "From 1.44 eV to 1.88 eV, ε₁ is negative for one polarisation and positive for another, and that is the widest of several such stretches. But to count as hyperbolic it has to be larger in size than ε₂ in both, and no such range is 0.05 eV wide. Within that stretch it comes nearest at 1.63 eV, where ε is −8.9 + 50i along b and 8.7 + 47i at 51° from a."]}, "run_times": {"this_property": ["r²SCAN+rVV10 single point with independent-particle optics (8 atoms, 288 k-points, 72-point k-mesh for the optics, 126 bands, k·p interpolation between the k-points): 35 s on 16 vCPUs (AMD EPYC)."]}}